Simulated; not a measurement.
{"material": "amorphous SiO₂/largely crystalline HfO₂ with an oxide layer of 50% Mg and 50% Y", "family": "dipole layers between amorphous silica and largely crystalline hafnia", "design": {"dopant": "Mg", "codopant": "Y", "share": 50}, "added_cations_1e14_per_cm2": {"Mg": 3.63, "Y": 3.63}, "method": "Learned potentials made this structure. NEP89 quenched the two films, and PET-MAD relaxed them, and then, with every mass set to 25 u, melted the middle of the stack at 5000 K, held it at 3200 K for 4.5 ps, cooled it to 1400 K in 9 ps and then to 100 K, and relaxed it. r²SCAN at 500 eV (PAW, Γ point, dipole correction) then relaxed it for up to 12 steps, towards 0.12 eV/Å. Atoms tagged 0 stayed where the potentials put them, and those tagged 2 moved as one body. The undoped stacks' and crystalline oxides' values were calculated beforehand in the DFT code, with the same PAW files. A threshold shift is the vacuum step of a blank, which is the same stack with a layer of HfO₂, less this stack's.", "check_against_measurements": "This method missed its check: for six elements, differences between mean shifts were 0.32 V off, where 0.25 was allowed and predicting no change gives 0.44. That supports a large change's direction, and not its size. The other quantities are unchecked. Measured with Y alone, in other stacks: −0.14 V for 0.1 nm of its oxide, and −0.22 V for 0.7 nm (Zheng et al., IEEE Transactions on Electron Devices, 2022).", "limits": "There is no silicon channel, gate metal or fixed charge, and the layer was put at the interface by hand. The potentials have no explicit long-range electrostatics. PET-MAD's energies favour large dipoles more than r²SCAN's do, so it probably exaggerates differences between layers. The slab's free faces can set its gap. The melt's height is fixed by an assumed volume for each oxide, which the added thickness mostly repeats.", "note": "This is one small glass. Its step scatters from glass to glass by 0.6 to 1.2 V, depending on the layer, so only the mean of many is a prediction. A state's shares are as the DFT code divides it among the atoms, and another division would give other shares.", "zero_of_the_shifts": "The blank only adds HfO₂ to HfO₂, which should shift nothing, yet its vacuum step lies 0.26 ± 0.05 V from that of the stack with no layer, for an unknown cause. So the zero of these shifts is unsure by about that much, and those from the blank were mostly more negative than the measured ones.", "threshold_shift_of_all_cells_V": {"mean": -0.422, "standard_error": 0.072, "cells": 128, "mean_from_the_stack_with_no_layer": -0.158}, "r2SCAN": {"vacuum_step_hafnia_less_silica_eV": -1.516, "slab_gap_eV": 4.202, "highest_filled_state_shares": {"Si": 0.01, "O": 0.93, "Hf": 0.04, "Y": 0.02, "Mg": 0.0}, "lowest_empty_state_shares": {"Si": 0.01, "O": 0.44, "Hf": 0.48, "Y": 0.06, "Mg": 0.01}, "threshold_shift_V": 0.143, "largest_force_left_eV_per_angstrom": 0.073, "dopants": {"Mg": {"effective_coordination_number": 4.39, "oxygen_bond_angstrom": 2.039, "share_of_its_oxygens_on_Si": 0.42, "share_of_its_oxygens_on_Hf": 0.63}, "Y": {"effective_coordination_number": 5.55, "oxygen_bond_angstrom": 2.304, "share_of_its_oxygens_on_Si": 0.47, "share_of_its_oxygens_on_Hf": 0.47}}, "Si_O_Si_bridges": 41, "oxygens_on_one_Si": 14, "O_O_bonds": 0}, "structure_from_the_learned_potentials": {"cell_angstrom": [10.5, 10.5, 28.0], "elements": "Si Si Si O Si O Si O O O O Si Si Si Si O O Si O Si Si O O Si O Si O O Si O O Si O Si O Si Si O Si Si Si O O O O O O O O Si O O O O Si O O O O O O O O O O O O O O O O O O Hf Hf O O O O O O O O O Hf O O O O O O O O Hf O O O Hf O Hf O O Hf O Hf Hf Hf O O O Hf O O Hf Hf O O Hf O O Hf Hf O O O Hf Hf O O Hf Hf O Hf O O O O Hf Hf O O Hf O O Y O O Y O Mg Mg Y Y Mg O O O Mg O O O O", "tags": "101111000111011101011101101001101000010001110000010101001001000001010111211112112111222122212111221211221122222222112222112121111211212112121221111111111111111111", "positions_angstrom": [[0.289, 7.345, 14.214], [4.583, 10.281, 6.143], [4.474, 6.293, 10.438], [7.003, 3.469, 17.157], [7.789, 9.814, 15.773], [8.212, 3.833, 10.14], [7.96, 3.932, 8.529], [3.571, 0.845, 5.386], [2.392, 4.998, 7.648], [4.108, 0.42, 12.669], [5.778, 7.055, 9.686], [7.784, 6.856, 14.572], [2.43, 1.911, 5.902], [2.885, 0.41, 11.571], [4.373, 3.342, 10.289], [3.256, 0.692, 10.004], [4.439, 0.126, 7.746], [1.574, 3.079, 11.665], [9.932, 1.533, 7.402], [8.886, 3.357, 11.538], [8.714, 0.268, 11.215], [4.702, 6.338, 11.996], [4.771, 2.489, 8.924], [0.59, 8.954, 11.61], [4.764, 4.821, 9.851], [3.667, 1.329, 8.548], [3.069, 6.711, 9.774], [2.744, 3.464, 5.474], [8.448, 7.494, 6.7], [7.089, 5.48, 15.137], [1.781, 1.511, 12.054], [3.612, 7.319, 6.43], [1.469, 6.248, 14.601], [7.721, 10.218, 5.962], [0.664, 5.128, 5.782], [2.115, 6.365, 8.479], [6.062, 6.389, 8.169], [8.352, 1.755, 11.878], [2.249, 4.91, 6.023], [8.604, 1.15, 8.255], [9.87, 1.815, 5.798], [2.728, 3.359, 10.53], [7.416, 9.86, 11.429], [8.7, 6.889, 10.362], [9.361, 3.34, 5.461], [0.924, 1.578, 5.333], [7.606, 2.42, 8.071], [9.434, 7.773, 7.978], [8.337, 8.736, 5.66], [9.914, 7.31, 9.443], [4.711, 6.505, 7.309], [2.091, 9.506, 11.631], [7.852, 10.403, 7.575], [7.891, 0.016, 14.351], [9.651, 4.77, 6.204], [9.295, 4.494, 7.777], [0.638, 6.267, 9.134], [6.132, 10.405, 5.617], [3.072, 6.178, 5.374], [8.279, 4.11, 12.82], [4.128, 8.732, 5.844], [7.008, 7.414, 7.394], [8.808, 6.131, 5.87], [6.715, 4.896, 8.158], [2.352, 7.602, 7.44], [10.013, 10.185, 12.105], [8.712, 0.802, 5.218], [0.15, 8.626, 10.116], [2.51, 1.845, 7.53], [9.108, 0.694, 9.715], [4.097, 5.362, 14.639], [10.494, 3.274, 11.286], [8.493, 1.781, 22.708], [3.006, 7.078, 18.626], [8.254, 10.499, 18.674], [1.637, 4.108, 16.602], [4.456, 8.688, 18.946], [8.463, 3.532, 20.754], [9.698, 3.507, 17.017], [2.37, 2.208, 15.085], [0.809, 8.767, 22.781], [6.829, 6.538, 17.771], [4.389, 5.265, 19.154], [7.194, 8.8, 18.764], [4.618, 5.269, 21.238], [8.497, 8.773, 22.717], [8.46, 0.02, 20.762], [9.911, 7.016, 17.27], [5.738, 3.522, 20.941], [3.248, 1.774, 22.72], [8.466, 7.031, 20.752], [4.35, 1.811, 19.156], [0.493, 7.026, 20.952], [3.007, 3.781, 18.616], [1.809, 5.43, 18.786], [6.684, 10.453, 16.819], [3.249, 8.764, 22.708], [7.207, 7.022, 22.334], [1.46, 0.115, 16.742], [9.873, 5.277, 21.239], [7.055, 1.64, 18.868], [0.042, 8.756, 15.038], [7.202, 3.527, 22.334], [3.214, 7.003, 20.76], [8.483, 7.112, 18.666], [2.822, 0.259, 18.566], [9.873, 8.772, 21.251], [3.208, 0.026, 20.763], [3.209, 3.514, 20.754], [3.247, 5.26, 22.714], [9.874, 1.775, 21.246], [0.806, 1.775, 22.776], [0.804, 5.275, 22.772], [7.205, 0.024, 22.342], [5.711, 8.286, 17.393], [9.376, 6.535, 14.465], [0.486, 3.525, 20.955], [1.958, 0.02, 22.351], [6.058, 8.77, 22.766], [0.487, 0.022, 20.968], [8.461, 3.283, 18.614], [3.346, 7.315, 15.259], [6.052, 5.273, 22.763], [2.035, 7.531, 16.802], [8.494, 5.281, 22.705], [2.447, 4.268, 14.742], [5.54, 1.882, 17.522], [4.743, 8.793, 15.633], [4.104, 0.497, 17.032], [1.957, 7.017, 22.345], [0.444, 8.796, 17.22], [1.862, 8.949, 18.786], [4.617, 1.774, 21.244], [9.712, 8.898, 19.064], [6.055, 1.78, 22.767], [9.596, 1.653, 19.053], [9.294, 5.191, 19.086], [4.625, 8.768, 21.241], [0.844, 2.136, 16.469], [5.732, 0.024, 20.957], [9.112, 10.042, 16.772], [1.957, 3.521, 22.343], [5.739, 7.019, 20.943], [1.845, 2.043, 18.418], [6.208, 1.259, 12.752], [5.232, 2.981, 11.632], [7.501, 8.177, 15.632], [5.902, 4.913, 13.2], [0.363, 7.736, 12.63], [7.277, 7.773, 11.286], [0.26, 5.24, 17.549], [3.323, 0.05, 14.98], [8.255, 3.41, 15.093], [5.629, 5.09, 17.191], [2.534, 8.774, 14.28], [7.094, 7.047, 13.129], [1.865, 4.031, 12.91], [9.895, 0.06, 14.174], [4.366, 6.716, 17.074], [6.332, 2.704, 14.294], [10.003, 1.846, 14.992], [4.365, 3.502, 17.124]]}, "structure_after_r2SCAN": {"cell_angstrom": [10.5, 10.5, 28.0], "elements": "Si Si Si O Si O Si O O O O Si Si Si Si O O Si O Si Si O O Si O Si O O Si O O Si O Si O Si Si O Si Si Si O O O O O O O O Si O O O O Si O O O O O O O O O O O O O O O O O O Hf Hf O O O O O O O O O Hf O O O O O O O O Hf O O O Hf O Hf O O Hf O Hf Hf Hf O O O Hf O O Hf Hf O O Hf O O Hf Hf O O O Hf Hf O O Hf Hf O Hf O O O O Hf Hf O O Hf O O Y O O Y O Mg Mg Y Y Mg O O O Mg O O O O", "tags": "101111000111011101011101101001101000010001110000010101001001000001010111211112112111222122212111221211221122222222112222112121111211212112121221111111111111111111", "positions_angstrom": [[0.229, 7.346, 14.072], [4.583, 10.281, 6.143], [4.443, 6.334, 10.418], [6.9, 3.646, 16.941], [7.708, 9.885, 15.53], [8.198, 3.843, 10.13], [7.96, 3.932, 8.529], [3.571, 0.845, 5.386], [2.392, 4.998, 7.648], [4.087, 0.43, 12.579], [5.768, 7.069, 9.676], [7.73, 6.908, 14.397], [2.43, 1.911, 5.902], [2.848, 0.412, 11.512], [4.349, 3.363, 10.263], [3.233, 0.686, 9.968], [4.439, 0.126, 7.746], [1.57, 3.091, 11.627], [9.932, 1.533, 7.402], [8.873, 3.356, 11.511], [8.701, 0.283, 11.173], [4.613, 6.41, 11.976], [4.771, 2.489, 8.924], [0.563, 8.958, 11.528], [4.741, 4.852, 9.854], [3.667, 1.329, 8.548], [3.047, 6.745, 9.762], [2.744, 3.464, 5.474], [8.448, 7.494, 6.7], [6.995, 5.558, 14.978], [1.763, 1.519, 12.029], [3.612, 7.319, 6.43], [1.427, 6.274, 14.474], [7.721, 10.218, 5.962], [0.664, 5.128, 5.782], [2.115, 6.365, 8.479], [6.062, 6.389, 8.169], [8.344, 1.766, 11.844], [2.249, 4.91, 6.023], [8.604, 1.15, 8.255], [9.87, 1.815, 5.798], [2.702, 3.344, 10.464], [7.386, 9.893, 11.318], [8.687, 6.859, 10.325], [9.361, 3.34, 5.461], [0.924, 1.578, 5.333], [7.606, 2.42, 8.071], [9.434, 7.773, 7.978], [8.337, 8.736, 5.66], [9.911, 7.287, 9.426], [4.711, 6.505, 7.309], [2.058, 9.515, 11.531], [7.852, 10.403, 7.575], [7.838, 0.067, 14.103], [9.651, 4.77, 6.204], [9.295, 4.494, 7.777], [0.638, 6.251, 9.127], [6.132, 10.405, 5.617], [3.072, 6.178, 5.374], [8.218, 4.115, 12.766], [4.128, 8.732, 5.844], [7.008, 7.414, 7.394], [8.808, 6.131, 5.87], [6.715, 4.896, 8.158], [2.352, 7.602, 7.44], [9.993, 10.179, 12.044], [8.712, 0.802, 5.218], [0.118, 8.64, 10.039], [2.51, 1.845, 7.53], [9.145, 0.718, 9.699], [4.119, 5.435, 14.515], [10.483, 3.291, 11.29], [8.383, 1.936, 22.433], [2.915, 7.198, 18.373], [8.153, 10.642, 18.403], [1.555, 4.194, 16.463], [4.345, 8.863, 18.688], [8.353, 3.687, 20.479], [9.602, 3.639, 16.787], [2.289, 2.28, 14.956], [0.698, 8.922, 22.507], [6.723, 6.682, 17.518], [4.271, 5.399, 18.881], [7.094, 8.946, 18.519], [4.507, 5.424, 20.963], [8.386, 8.929, 22.443], [8.35, 0.176, 20.487], [9.827, 7.141, 17.032], [5.627, 3.678, 20.667], [3.137, 1.929, 22.445], [8.356, 7.186, 20.477], [4.277, 1.991, 18.864], [0.383, 7.181, 20.678], [2.914, 3.921, 18.34], [1.702, 5.58, 18.551], [6.598, 10.536, 16.544], [3.138, 8.92, 22.433], [7.097, 7.178, 22.059], [1.367, 0.218, 16.531], [9.763, 5.433, 20.964], [6.954, 1.766, 18.554], [-0.032, 8.78, 14.844], [7.091, 3.682, 22.059], [3.104, 7.158, 20.485], [8.375, 7.253, 18.4], [2.752, 0.361, 18.323], [9.763, 8.928, 20.976], [3.097, 0.181, 20.488], [3.098, 3.669, 20.479], [3.136, 5.416, 22.439], [9.764, 1.93, 20.971], [0.696, 1.93, 22.501], [0.694, 5.43, 22.497], [7.094, 0.18, 22.067], [5.615, 8.434, 17.158], [9.314, 6.538, 14.316], [0.375, 3.68, 20.681], [1.848, 0.176, 22.076], [5.948, 8.926, 22.491], [0.376, 0.177, 20.693], [8.344, 3.431, 18.369], [3.284, 7.424, 15.015], [5.942, 5.429, 22.488], [1.973, 7.683, 16.566], [8.384, 5.437, 22.43], [2.489, 4.316, 14.673], [5.439, 2.04, 17.207], [4.673, 8.907, 15.373], [4.034, 0.608, 16.787], [1.846, 7.172, 22.07], [0.366, 8.907, 17.01], [1.764, 9.066, 18.576], [4.506, 1.93, 20.969], [9.608, 9.046, 18.802], [5.944, 1.935, 22.492], [9.495, 1.795, 18.769], [9.186, 5.338, 18.825], [4.514, 8.924, 20.966], [0.749, 2.232, 16.308], [5.622, 0.179, 20.682], [9.038, 10.148, 16.499], [1.847, 3.676, 22.068], [5.629, 7.174, 20.668], [1.769, 2.146, 18.212], [6.184, 1.25, 12.706], [5.198, 3.02, 11.615], [7.441, 8.249, 15.409], [5.842, 4.966, 13.062], [0.341, 7.693, 12.484], [7.259, 7.835, 11.144], [0.155, 5.37, 17.319], [3.227, 0.148, 14.778], [8.195, 3.462, 14.952], [5.572, 5.244, 16.749], [2.421, 8.87, 14.078], [7.055, 7.082, 12.953], [1.933, 4.066, 12.832], [9.87, 0.109, 14.07], [4.285, 6.861, 16.828], [6.24, 2.64, 14.309], [9.923, 1.917, 14.821], [4.234, 3.648, 16.778]]}, "run_times": ["melt and quench of 2 cells with the learned potential PET-MAD, 64 runs (162 atoms): 3,751 to 5,517 s each on 4 vCPUs (AMD EPYC).", "r²SCAN relaxation, 128 runs (162 atoms): 134 to 1,151 s each on 16 vCPUs (AMD EPYC, Intel Xeon).", "HSE06 single point, 4 runs (162 atoms): 426 to 586 s each on 16 vCPUs (AMD EPYC)."]}